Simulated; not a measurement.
{"series": "Responses to fields and strains: ZrO2 with 4 La on cation sites and 2 anion vacancies, in a cell of 32 formula units, as a (111) film", "what_changes": "the strain", "about": "These values are gathered from the members' own records, and the series may have further members that aren't given here. A pair of members is compared in the methods that have both. The methods disagree on it if two put it in opposite orders, each by more than any stated margin, and it's otherwise too close to tell if one is within that margin. Signs are counted likewise. A percentage is null where the mean size is within the margin. Agreement between methods doesn't show that they're right.", "quantities": [{"quantity": "the tetragonal phase's static permittivity normal to the film, with its fourfold axis at about 55° to the film's normal", "methods_and_checks": ["DFT, for one domain at 0 K, from structures that the learned potential PET-MAD proposed. Each functional has its own relaxations. Against measurements, the static permittivity of stress-free cells in r²SCAN+rVV10 had errors of −31 to +145% (8 values) in HfO2 and its alloys and −11 to +27% (6 values) in ZrO2 and its alloys."], "members": [{"member": "-2%", "note": "In every method the tetragonal cell has distorted with the cell's own period, and only 43 to 71% of the Hf and Zr that could have eight bonds keep them. That can halve its permittivity.", "r²SCAN+rVV10": 40.6, "r²SCAN": 42.4, "PBEsol": 43.6, "LDA": 45.1}, {"member": "0%", "note": "In r²SCAN+rVV10, r²SCAN and PBEsol the tetragonal cell has distorted with the cell's own period, and only 67 to 76% of the Hf and Zr that could have eight bonds keep them. That can halve its permittivity.", "r²SCAN+rVV10": 35.7, "r²SCAN": 38.9, "PBEsol": 37.3, "LDA": 31.7}, {"member": "2%", "note": "In every method the tetragonal cell has distorted with the cell's own period, and only 19 to 43% of the Hf and Zr that could have eight bonds keep them. That can halve its permittivity.", "r²SCAN+rVV10": 27.6, "r²SCAN": 26.0, "PBEsol": 26.2, "LDA": 27.8}], "agreement": {"margin": 0.4, "all methods": {"on_each_member's_sign": {"agree": 3, "disagree": 0}, "on_each_pair's_order": {"agree": 3, "disagree": 0}}, "r²SCAN against r²SCAN+rVV10": {"on_each_member's_sign": {"agree": 3, "disagree": 0}, "on_each_pair's_order": {"agree": 3, "disagree": 0}, "mean_difference": 1.13, "mean_absolute_difference_as_percent_of_the_mean_size": 6.4, "mean_absolute_difference_in_changes_between_members_as_percent_of_their_mean_size": 36.9}, "PBEsol against r²SCAN+rVV10": {"on_each_member's_sign": {"agree": 3, "disagree": 0}, "on_each_pair's_order": {"agree": 3, "disagree": 0}, "mean_difference": 1.07, "mean_absolute_difference_as_percent_of_the_mean_size": 5.8, "mean_absolute_difference_in_changes_between_members_as_percent_of_their_mean_size": 33.8}, "LDA against r²SCAN+rVV10": {"on_each_member's_sign": {"agree": 3, "disagree": 0}, "on_each_pair's_order": {"agree": 3, "disagree": 0}, "mean_difference": 0.233, "mean_absolute_difference_as_percent_of_the_mean_size": 8.4, "mean_absolute_difference_in_changes_between_members_as_percent_of_their_mean_size": 65.4}}}]}